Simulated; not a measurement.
{"title": "Electromigration barriers: the Pt vacancy on Pt2Si(110)", "crystal": {"formula": "Pt2Si", "structure": "space group I4/mmm", "space group": "I4/mmm (139)", "r²SCAN conventional cell's edges in Å, and its angles": [3.944, 3.944, 5.959, 90.0, 90.0, 90.0]}, "face": "An ideal cut, bare and relaxed, with no search for a reconstruction or segregation. It has Si outermost. Of this plane's 2 ideal cuts it's the lowest in r²SCAN, at the exact composition. Those cuts are all between whole layers. A face with only part of its top layer wasn't among them, and can be lower.", "method": "Plane-wave PAW DFT, in a periodic slab of 150 atoms, 8.3 Å thick, with its lowest layers held, about 15 Å of vacuum and a dipole correction, at the perfect crystal's lattice at 0 K, with no spin–orbit coupling or zero-point energy. The learned potential PET-MAD proposed the starting structures, and gives none of the values. Structures and vibrations are r²SCAN's, without spin, with 0.25 eV of Gaussian smearing and k-points about 0.19 Å⁻¹ apart. Energies are single points on an interpolated mesh that is twice as fine, extrapolated from 0.15 eV of smearing to none, each with a search for lower electronic and magnetic states at 0.38 Å⁻¹. PBEsol and RPBE take those structures, scaled to their own volumes of the crystal. The smooth cutoff's middle is 570 eV in r²SCAN and 360 eV in the others. In our usual cell, of 80 sites, the defect came too near its own image, so the whole search was repeated in this wider one. The runs below include every cell's, and our tests of size began from the usual cells. The chemical potentials come from a bulk cell of 96 sites. The vibrations of form 2, the saddle of hop 3 and the saddle of hop 4 were run separately, in 142 minutes on an H100, and aren't among its listed runs.", "lab_check": "This method missed its lab check. The main method differed from 11 measured barriers of a metal's own adatom, on faces of Al, Cu, Ir, Rh and W, by 22% on average (9 too high), and gave no value for 1 more. Our limit for passing is 20%. Vacancies, formation energies and compounds' faces are unchecked.", "our_tests": "In r²SCAN, on pure metals, larger slabs moved 47 defects' easiest barriers on average by 5% of their mean size (0.29 eV at most, and 8 by over 10%), their formation energies by 10% (0.22 eV, and 22), and 39 activation energies by 4% (0.28 eV, and 7). Denser k-points moved barriers and activation energies by under 1% on average, and δD's prefactor by up to twofold. Compounds' faces weren't tested so. A search can miss a lower form or route. ", "about": "As this defect travels it carries 1 Pt atom the other way. A migration barrier is the highest saddle of the lowest route found on which the defect advances without end, over the lowest form that has the same atoms, which needn't lie on that route. How much it carries depends on its number too, so the activation energy adds its formation energy, with atoms taken from or given to the bulk. That is an effective energy at 300 °C, with the chemical potentials that the bulk's single defects set at the exact composition. δD is its number per area in equilibrium, with its vibrations' entropy, times its diffusion coefficient and an atom's volume, on a terrace with no steps or thermal expansion. Neither δD nor the activation energy is given where it forms for under 0.15 eV in this slab, since a face with so cheap a defect wouldn't stay as it was cut. Rates are from classical harmonic transition-state theory, with the forms in equilibrium with each other, and are poor for barriers under about 0.15 eV. All methods use r²SCAN's vibrations of all the free atoms, in which any mode under 0.4 THz counts as that, but for a saddle's unstable one. Diffusion is that of a walk on the listed hops. A hop with no prefactor of its own takes that of r²SCAN's limiting one, and a form with no vibrations of its own takes the entropy of r²SCAN's lowest. The walk's count of parallel paths can be threefold off. The temperatures stand for a working chip, an accelerated test and the hottest step in making its wiring, at zero pressure. The current's force isn't calculated here. Lengths are in Å, volumes in Å³, charges in e and moments in μB. Bader charges are rough, and are left out where the program found their basins unstable.", "search": {"about": "The potential tried hops of near atoms of either element into an empty site, and of two in a chain where one alone fell back. The defect had to stay within about 5 Å across, with at most three further misplaced atoms or empty sites, and no deeper than 1.6 Å. That width left out its displaced neighbours. A second search, from another seed, went on from the first. It sought no saddle over 7 eV. r²SCAN screened the likely hops by single points, and refined the lowest routes by climbing-image elastic bands.", "on the potential": {"forms": 87, "elastic bands": 155}, "in r²SCAN": {"single points": 26, "relaxations": 5, "elastic bands": 7}}, "effective formation energy of its lowest form, eV": {"r²SCAN": 0.47, "PBEsol": 0.59, "RPBE": 0.48, "spread": "0.12 eV, or 23% of their mean size"}, "supercell": [[5.1604, 16.2884, 0.0], [-11.4336, 12.2163, 0.0], [0.0, 0.0, 23.0]], "top layers of the clean face, in r²SCAN": {"Si": {"mean Bader charge": 1.17}, "Pt": {"mean Bader charge": -0.96}}, "forms, with energies over each method's lowest": [{"form": 1, "energy, eV": {"r²SCAN": 0.0, "PBEsol": 0.0, "RPBE": 0.0}, "in r²SCAN": {"parts": [{"part": "Pt vacancy", "site's depth under the top": 1.2, "neighbours": {"Si": "1 at 1.76, 1 at 2.13, 1 at 2.45, 1 at 2.54", "Pt": "1 at 1.84, 1 at 2.75, 1 at 2.79, 1 at 3.02, 1 at 3.17"}, "neighbours in the perfect cell": {"Si": "2 at 2.39, 2 at 2.49", "Pt": "2 at 2.79, 1 at 2.85, 2 at 2.98"}, "neighbours' mean Bader charges": {"Si": 1.47, "Pt": -1.13}}], "other atoms far off any site, with that distance": [["Pt", 1.84], ["Si", 0.66], ["Si", 0.66]], "structure": {"elements, in order": "Si30Pt30Si30Pt59", "positions": [[-5.4469, 10.1803, 6.5], [-7.6224, 8.1442, 9.2887], [-5.1771, 14.2524, 6.5], [-7.3525, 12.2163, 9.2887], [-4.9072, 18.3245, 6.5], [-7.0827, 16.2884, 9.2887], [-4.6374, 22.3966, 6.5], [-6.8128, 20.3605, 9.2887], [-9.528, 10.1803, 6.5], [-6.543, 24.4326, 9.2887], [-1.6357, 6.1082, 6.5], [-3.8112, 4.0721, 9.2887], [-1.3659, 10.1803, 6.5], [-3.5413, 8.1442, 9.2887], [-1.096, 14.2524, 6.5], [-3.2715, 12.2163, 9.2887], [-0.8262, 18.3245, 6.5], [-3.0016, 16.2884, 9.2887], [-5.7168, 6.1082, 6.5], [-2.7318, 20.3605, 9.2887], [-9.2581, 14.2524, 6.5], [0.0, 0.0, 9.2887], [-8.9883, 18.3245, 6.5], [0.2699, 4.0721, 9.2887], [2.7151, 10.1803, 6.5], [0.5397, 8.1442, 9.2887], [2.985, 14.2524, 6.5], [0.8096, 12.2163, 9.2887], [-1.9056, 2.0361, 6.5], [1.0794, 16.2884, 9.2887], [-7.4874, 10.1803, 7.8943], [-5.5819, 8.1442, 7.8943], [-7.2176, 14.2524, 7.8943], [-5.312, 12.2163, 7.8943], [-6.9477, 18.3245, 7.8943], [-5.0422, 16.2884, 7.8943], [-6.6779, 22.3966, 7.8943], [-4.7723, 20.3605, 7.8943], [-6.408, 26.4687, 7.8943], [-4.5025, 24.4326, 7.8943], [-3.6763, 6.1082, 7.8943], [-1.7707, 4.0721, 7.8943], [-3.4064, 10.1803, 7.8943], [-1.5008, 8.1442, 7.8943], [-3.1366, 14.2524, 7.8943], [-1.231, 12.2163, 7.8943], [-2.8667, 18.3245, 7.8943], [-0.9611, 16.2884, 7.8943], [-2.5969, 22.3966, 7.8943], [-0.6913, 20.3605, 7.8943], [0.1349, 2.0361, 7.8943], [-9.393, 12.2163, 7.8943], [0.4048, 6.1082, 7.8943], [-9.1232, 16.2884, 7.8943], [0.6746, 10.1803, 7.8943], [2.5802, 8.1442, 7.8943], [0.9445, 14.2524, 7.8943], [2.8501, 12.2163, 7.8943], [1.2143, 18.3245, 7.8943], [3.1199, 16.2884, 7.8943], [-5.43, 10.1961, 12.1022], [-7.5518, 8.2104, 14.4048], [-5.1856, 14.3093, 12.1604], [-7.3039, 11.7452, 14.3747], [-4.8975, 18.3285, 12.1609], [-7.0868, 16.2081, 14.7421], [-4.6713, 22.3647, 12.1219], [-6.8183, 20.3558, 14.8436], [-9.4931, 10.1476, 12.1944], [-6.5211, 24.4236, 14.8912], [-1.6683, 6.0873, 12.1609], [-3.8282, 4.0827, 14.8528], [-1.3097, 10.1676, 12.1605], [-4.0085, 8.2237, 14.3745], [-1.0764, 14.2706, 12.1362], [-3.1654, 12.3154, 14.9359], [-0.8236, 18.3406, 12.1575], [-2.9896, 16.3392, 14.8671], [-5.7476, 6.1449, 12.1943], [-2.7398, 20.383, 14.8912], [-9.2807, 14.2217, 12.1609], [0.0097, -0.0172, 14.8527], [-8.9968, 18.3166, 12.1694], [0.2306, 4.0355, 14.7984], [2.7199, 10.1898, 12.1609], [0.4589, 8.1454, 14.7415], [3.0015, 14.2542, 12.1574], [0.8614, 12.2249, 14.8666], [-1.9319, 2.0114, 12.1548], [1.0718, 16.2812, 14.879], [-5.5924, 8.1346, 10.8064], [-7.4979, 10.1703, 10.8062], [-5.9153, 9.7421, 14.4531], [-5.3111, 12.2296, 10.7293], [-7.2314, 14.2486, 10.7364], [-7.2573, 14.139, 13.5837], [-5.1513, 12.3305, 13.5568], [-5.0411, 16.3001, 10.7405], [-6.9518, 18.3224, 10.7483], [-6.9444, 18.3253, 13.5984], [-5.015, 16.3152, 13.5931], [-4.7797, 20.3471, 10.7331], [-6.6916, 22.3901, 10.733], [-6.6818, 22.3984, 13.5977], [-4.771, 20.3564, 13.5978], [-4.51, 24.422, 10.7171], [-6.3908, 26.4722, 10.7517], [-6.4036, 26.4546, 13.6127], [-4.5341, 24.4027, 13.5444], [-1.7784, 4.0613, 10.7374], [-3.6871, 6.107, 10.7255], [-3.7541, 6.0925, 13.5437], [-1.8179, 4.032, 13.5739], [-1.5056, 8.1305, 10.7364], [-3.393, 10.1802, 10.7292], [-3.282, 10.3327, 13.5567], [-1.6171, 8.1115, 13.5836], [-1.2244, 12.2188, 10.7411], [-3.1335, 14.2588, 10.741], [-3.0772, 14.3152, 13.5996], [-1.1643, 12.2712, 13.5995], [-0.9574, 16.2968, 10.74], [-2.8566, 18.3317, 10.7419], [-2.8403, 18.3619, 13.6036], [-0.9544, 16.3004, 13.6003], [-0.6867, 20.3773, 10.7517], [-2.6079, 22.3897, 10.717], [-2.6291, 22.3669, 13.5445], [-0.7055, 20.3655, 13.6127], [-9.3948, 12.2058, 10.7255], [0.1237, 2.0292, 10.7374], [0.092, 1.9919, 13.5737], [-9.4133, 12.1403, 13.5438], [-9.1295, 16.2816, 10.7417], [0.3974, 6.1022, 10.7416], [0.3651, 6.0861, 13.572], [-9.1476, 16.2505, 13.5722], [2.5779, 8.1404, 10.7482], [0.6863, 10.1805, 10.7405], [0.7033, 10.2055, 13.5928], [2.5812, 8.1476, 13.5982], [2.858, 12.226, 10.7418], [0.9531, 14.2555, 10.74], [0.957, 14.2583, 13.6001], [2.8895, 12.2405, 13.6033], [3.1192, 16.2815, 10.7426], [1.2072, 18.3241, 10.7426], [1.1887, 18.3065, 13.6141], [3.1005, 16.2643, 13.6142]]}}}, {"form": 2, "energy, eV": {"r²SCAN": 0.05, "PBEsol": 0.09, "RPBE": 0.03}, "in r²SCAN": {"parts": [{"part": "Pt vacancy", "site's depth under the top": 1.2}], "other atoms far off any site, with that distance": [["Pt", 1.67], ["Pt", 1.67], ["Si", 0.85], ["Si", 0.85]], "its vibrations' entropy over form 1's, in k": 1.1, "its share of these defects at 300 °C": 0.52}}, {"form": 3, "energy, eV": {"r²SCAN": 0.38, "PBEsol": 0.45, "RPBE": 0.3}, "in r²SCAN": {"parts": [{"part": "Pt vacancy", "site's depth under the top": 1.2}], "other atoms far off any site, with that distance": [["Pt", 1.84], ["Pt", 1.76], ["Pt", 1.6], ["Pt", 1.46], ["Si", 1.02], ["Si", 0.75], ["Si", 0.75], ["Si", 0.6]]}}, {"form": 4, "energy, eV": {"r²SCAN": 0.77, "PBEsol": 0.93, "RPBE": 0.69}, "in r²SCAN": {"parts": [{"part": "Pt vacancy", "site's depth under the top": 1.2}], "other atoms far off any site, with that distance": [["Pt", 1.85], ["Pt", 1.84], ["Si", 0.66], ["Si", 0.64]]}}, {"form": 5, "energy, eV": {"r²SCAN": 1.08, "PBEsol": 1.23, "RPBE": 0.93}, "in r²SCAN": {"parts": [{"part": "Pt vacancy", "site's depth under the top": 1.2}, {"part": "Pt vacancy", "site's depth under the top": 1.2}, {"part": "Pt adatom", "height over the top": 0.42, "straight beneath": "no atom", "neighbours": {"Si": "1 at 2.24, 1 at 2.29", "Pt": "1 at 2.72, 1 at 2.90"}}], "the parts' distances from each other": [4.08, 4.64, 2.12], "other atoms far off any site, with that distance": [["Pt", 1.72], ["Pt", 1.49], ["Si", 1.04], ["Si", 0.79]]}}], "hops, with energies likewise": [{"hop": 1, "from form": 1, "to form": 2, "moves": ["Pt goes 1.83 Å, from Pt's site to off the sites"], "saddle, eV": {"r²SCAN": 0.93, "PBEsol": 1.01, "RPBE": 0.78}, "r²SCAN Vineyard prefactor from form 1, THz": 19.0}, {"hop": 2, "from form": 1, "to form": 4, "moves": ["Pt goes 1.82 Å, from Pt's site to off the sites"], "saddle, eV": {"r²SCAN": 0.94, "PBEsol": 1.06, "RPBE": 0.85}}, {"hop": 3, "from form": 3, "to form": 5, "moves": ["Pt goes 1.72 Å, from off the sites to Pt's site"], "saddle, eV": {"r²SCAN": 1.15, "PBEsol": 1.23, "RPBE": 1.0}, "r²SCAN Vineyard prefactor from form 1, THz": 35.0}, {"hop": 4, "from form": 2, "to form": 5, "moves": ["Pt goes 2.05 Å, from Pt's site to off the sites"], "saddle, eV": {"r²SCAN": 1.15, "PBEsol": 1.3, "RPBE": 1.04}, "r²SCAN Vineyard prefactor from form 1, THz": 29.0}, {"hop": 5, "from form": 4, "to form": 3, "moves": ["Pt goes 1.76 Å, from Pt's site to off the sites", "Pt goes 1.48 Å, from Pt's site to off the sites", "Si goes 1.01 Å, from Si's site to off the sites"], "saddle, eV": {"r²SCAN": 1.21, "PBEsol": 1.3, "RPBE": 1.06}, "r²SCAN Vineyard prefactor from form 1, THz": 13.0}], "directions": {"along [-110]": {"the hops in one period of r²SCAN's route, each in some orientation and sense": [1, 1, 1, 1], "limiting hop": {"r²SCAN": 1, "PBEsol": 1, "RPBE": 1}, "migration barrier, eV": {"r²SCAN": 0.93, "PBEsol": 1.01, "RPBE": 0.78, "spread": "0.23 eV, or 25% of their mean size"}, "activation energy, with its formation, eV": {"r²SCAN": 1.4, "PBEsol": 1.6, "RPBE": 1.26, "spread": "0.33 eV, or 23% of their mean size"}, "rates": {"r²SCAN unstable mode, i THz": 2.4, "r²SCAN Vineyard prefactor from form 1, in the fixed cell, THz": 19.0, "log10 of the passages over one such saddle each way, per second, over the number of defects in the lowest form": {"100 °C": {"r²SCAN": 0.7, "PBEsol": -0.4, "RPBE": 2.8, "spread": 3.2}, "300 °C": {"r²SCAN": 5.1, "PBEsol": 4.4, "RPBE": 6.4, "spread": 2.0}, "400 °C": {"r²SCAN": 6.3, "PBEsol": 5.7, "RPBE": 7.5, "spread": 1.8}}}, "log10 of the defect's own diffusion coefficient at 300 °C, in cm²/s": {"r²SCAN": -10.6, "PBEsol": -11.2, "RPBE": -9.4}, "log10 of δD, in cm³/s": {"100 °C": {"r²SCAN": -29.1, "PBEsol": -31.8, "RPBE": -27.3, "spread": 4.5}, "300 °C": {"r²SCAN": -22.5, "PBEsol": -24.3, "RPBE": -21.3, "spread": 3.0}, "400 °C": {"r²SCAN": -20.7, "PBEsol": -22.2, "RPBE": -19.7, "spread": 2.5}}, "limiting saddle, in r²SCAN": {"moving atoms": [{"element": "Pt", "off the straight line": 0.2, "neighbours": {"Si": "1 at 2.27, 2 at 2.32", "Pt": "1 at 2.75"}, "Bader charge": -1.33}], "structure": {"elements, in order": "Si30Pt30Si30Pt59", "positions": [[-5.4469, 10.1803, 6.5], [-7.6224, 8.1442, 9.2887], [-5.1771, 14.2524, 6.5], [-7.3525, 12.2163, 9.2887], [-4.9072, 18.3245, 6.5], [-7.0827, 16.2884, 9.2887], [-4.6374, 22.3966, 6.5], [-6.8128, 20.3605, 9.2887], [-9.528, 10.1803, 6.5], [-6.543, 24.4326, 9.2887], [-1.6357, 6.1082, 6.5], [-3.8112, 4.0721, 9.2887], [-1.3659, 10.1803, 6.5], [-3.5413, 8.1442, 9.2887], [-1.096, 14.2524, 6.5], [-3.2715, 12.2163, 9.2887], [-0.8262, 18.3245, 6.5], [-3.0016, 16.2884, 9.2887], [-5.7168, 6.1082, 6.5], [-2.7318, 20.3605, 9.2887], [-9.2581, 14.2524, 6.5], [0.0, 0.0, 9.2887], [-8.9883, 18.3245, 6.5], [0.2699, 4.0721, 9.2887], [2.7151, 10.1803, 6.5], [0.5397, 8.1442, 9.2887], [2.985, 14.2524, 6.5], [0.8096, 12.2163, 9.2887], [-1.9056, 2.0361, 6.5], [1.0794, 16.2884, 9.2887], [-7.4874, 10.1803, 7.8943], [-5.5819, 8.1442, 7.8943], [-7.2176, 14.2524, 7.8943], [-5.312, 12.2163, 7.8943], [-6.9477, 18.3245, 7.8943], [-5.0422, 16.2884, 7.8943], [-6.6779, 22.3966, 7.8943], [-4.7723, 20.3605, 7.8943], [-6.408, 26.4687, 7.8943], [-4.5025, 24.4326, 7.8943], [-3.6763, 6.1082, 7.8943], [-1.7707, 4.0721, 7.8943], [-3.4064, 10.1803, 7.8943], [-1.5008, 8.1442, 7.8943], [-3.1366, 14.2524, 7.8943], [-1.231, 12.2163, 7.8943], [-2.8667, 18.3245, 7.8943], [-0.9611, 16.2884, 7.8943], [-2.5969, 22.3966, 7.8943], [-0.6913, 20.3605, 7.8943], [0.1349, 2.0361, 7.8943], [-9.393, 12.2163, 7.8943], [0.4048, 6.1082, 7.8943], [-9.1232, 16.2884, 7.8943], [0.6746, 10.1803, 7.8943], [2.5802, 8.1442, 7.8943], [0.9445, 14.2524, 7.8943], [2.8501, 12.2163, 7.8943], [1.2143, 18.3245, 7.8943], [3.1199, 16.2884, 7.8943], [-5.4158, 10.2123, 12.0841], [-7.5685, 8.2479, 14.3668], [-5.1218, 14.351, 12.1553], [-7.234, 12.0049, 14.4246], [-4.8922, 18.3536, 12.1589], [-7.0356, 16.2647, 14.818], [-4.7017, 22.3594, 12.1528], [-6.8373, 20.3509, 14.8864], [-9.5615, 10.0726, 12.0561], [-6.6017, 24.3569, 14.9382], [-1.6576, 6.111, 12.1642], [-3.8226, 4.1188, 14.8388], [-1.3127, 10.1891, 12.1507], [-4.0149, 8.2848, 14.3696], [-1.0723, 14.2891, 12.1464], [-3.1348, 12.3524, 14.9797], [-0.8163, 18.3564, 12.1631], [-2.9601, 16.3724, 14.9136], [-5.7568, 6.1444, 12.1883], [-2.7465, 20.4093, 14.9053], [-9.2118, 14.2418, 12.1768], [0.0219, -0.0326, 14.6985], [-8.9943, 18.3166, 12.1756], [0.2532, 4.0218, 14.7933], [2.6875, 10.1534, 12.16], [0.4624, 8.1291, 14.8084], [2.9251, 14.2291, 12.1443], [0.8132, 12.2222, 14.9347], [-1.9043, 2.0177, 12.1575], [1.08, 16.3028, 14.8856], [-5.5943, 8.1346, 10.8065], [-7.4792, 10.1746, 10.7938], [-5.922, 9.781, 14.3956], [-5.2932, 12.2474, 10.7374], [-7.1963, 14.2637, 10.733], [-7.1646, 14.2545, 13.5588], [-5.1032, 12.3854, 13.5712], [-5.0274, 16.3222, 10.741], [-6.9478, 18.3291, 10.749], [-6.9398, 18.3409, 13.6082], [-4.9681, 16.376, 13.6135], [-4.7816, 20.3566, 10.7386], [-6.7178, 22.3734, 10.7392], [-6.7252, 22.3653, 13.609], [-4.7879, 20.352, 13.6214], [-4.5339, 24.3748, 10.7072], [-6.436, 26.458, 10.7343], [-6.5831, 26.3249, 13.6107], [-4.5856, 24.4041, 13.5635], [-1.7695, 4.0662, 10.7434], [-3.6843, 6.1125, 10.7318], [-3.7485, 6.1518, 13.5467], [-1.8099, 4.0561, 13.5698], [-1.4997, 8.1389, 10.7368], [-3.3839, 10.1853, 10.73], [-3.2607, 10.3761, 13.569], [-1.5818, 8.1531, 13.594], [-1.2234, 12.2283, 10.7399], [-3.1105, 14.2742, 10.7363], [-3.0494, 14.354, 13.6216], [-1.1624, 12.2885, 13.607], [-0.9504, 16.3151, 10.7448], [-2.8577, 18.3385, 10.7461], [-2.8277, 18.3833, 13.6179], [-0.9456, 16.3222, 13.6127], [-0.6877, 20.3761, 10.7512], [-2.6174, 22.3823, 10.7192], [-2.6545, 22.3862, 13.5484], [-0.712, 20.395, 13.6182], [-9.3683, 12.2147, 10.8402], [0.1483, 2.0233, 10.7416], [0.1852, 2.0045, 13.5296], [-9.3664, 11.3737, 13.97], [-9.1187, 16.2896, 10.7451], [0.3987, 6.099, 10.7464], [0.3738, 6.09, 13.5898], [-9.0963, 16.282, 13.6034], [2.5662, 8.1259, 10.7507], [0.6772, 10.177, 10.741], [0.6684, 10.1912, 13.6265], [2.5569, 8.1325, 13.6213], [2.8345, 12.2034, 10.7403], [0.9311, 14.2529, 10.7351], [0.9376, 14.2531, 13.6279], [2.7959, 12.1638, 13.6156], [3.1131, 16.2802, 10.7394], [1.2187, 18.3317, 10.7451], [1.1939, 18.3358, 13.6142], [3.0828, 16.2724, 13.5909]]}}}, "across [-110]": {"the hops in one period of r²SCAN's route, each in some orientation and sense": [5, 3, 4, 1, 2], "limiting hop": {"r²SCAN": 5, "PBEsol": 5, "RPBE": 5}, "migration barrier, eV": {"r²SCAN": 1.21, "PBEsol": 1.3, "RPBE": 1.06, "spread": "0.23 eV, or 20% of their mean size"}, "activation energy, with its formation, eV": {"r²SCAN": 1.68, "PBEsol": 1.88, "RPBE": 1.55, "spread": "0.34 eV, or 20% of their mean size"}, "rates": {"r²SCAN unstable mode, i THz": 1.1, "r²SCAN Vineyard prefactor from form 1, in the fixed cell, THz": 13.0, "log10 of the passages over one such saddle each way, per second, over the number of defects in the lowest form": {"100 °C": {"r²SCAN": -3.2, "PBEsol": -4.4, "RPBE": -1.2, "spread": 3.2}, "300 °C": {"r²SCAN": 2.5, "PBEsol": 1.7, "RPBE": 3.8, "spread": 2.1}, "400 °C": {"r²SCAN": 4.1, "PBEsol": 3.4, "RPBE": 5.2, "spread": 1.8}}}, "log10 of the defect's own diffusion coefficient at 300 °C, in cm²/s": {"r²SCAN": -12.7, "PBEsol": -13.4, "RPBE": -11.6}, "log10 of δD, in cm³/s": {"100 °C": {"r²SCAN": -32.5, "PBEsol": -35.4, "RPBE": -30.7, "spread": 4.7}, "300 °C": {"r²SCAN": -24.6, "PBEsol": -26.5, "RPBE": -23.5, "spread": 3.0}, "400 °C": {"r²SCAN": -22.4, "PBEsol": -24.0, "RPBE": -21.5, "spread": 2.5}}, "limiting saddle, in r²SCAN": {"moving atoms": [{"element": "Pt", "off the straight line": 0.13, "neighbours": {"Si": "2 at 2.37, 1 at 2.43, 1 at 2.57", "Pt": "1 at 2.65, 1 at 2.71, 1 at 2.77"}, "Bader charge": -1.12}, {"element": "Pt", "off the straight line": 0.53, "neighbours": {"Si": "2 at 2.31, 1 at 2.43", "Pt": "2 at 2.66, 1 at 2.69"}, "Bader charge": -1.1}, {"element": "Si", "off the straight line": 0.06, "neighbours": {"Pt": "1 at 2.37, 1 at 2.39, 2 at 2.42"}, "Bader charge": 1.13}], "structure": {"elements, in order": "Si30Pt30Si30Pt59", "positions": [[-5.4469, 10.1803, 6.5], [-7.6224, 8.1442, 9.2887], [-5.1771, 14.2524, 6.5], [-7.3525, 12.2163, 9.2887], [-4.9072, 18.3245, 6.5], [-7.0827, 16.2884, 9.2887], [-4.6374, 22.3966, 6.5], [-6.8128, 20.3605, 9.2887], [-9.528, 10.1803, 6.5], [-6.543, 24.4326, 9.2887], [-1.6357, 6.1082, 6.5], [-3.8112, 4.0721, 9.2887], [-1.3659, 10.1803, 6.5], [-3.5413, 8.1442, 9.2887], [-1.096, 14.2524, 6.5], [-3.2715, 12.2163, 9.2887], [-0.8262, 18.3245, 6.5], [-3.0016, 16.2884, 9.2887], [-5.7168, 6.1082, 6.5], [-2.7318, 20.3605, 9.2887], [-9.2581, 14.2524, 6.5], [0.0, 0.0, 9.2887], [-8.9883, 18.3245, 6.5], [0.2699, 4.0721, 9.2887], [2.7151, 10.1803, 6.5], [0.5397, 8.1442, 9.2887], [2.985, 14.2524, 6.5], [0.8096, 12.2163, 9.2887], [-1.9056, 2.0361, 6.5], [1.0794, 16.2884, 9.2887], [-7.4874, 10.1803, 7.8943], [-5.5819, 8.1442, 7.8943], [-7.2176, 14.2524, 7.8943], [-5.312, 12.2163, 7.8943], [-6.9477, 18.3245, 7.8943], [-5.0422, 16.2884, 7.8943], [-6.6779, 22.3966, 7.8943], [-4.7723, 20.3605, 7.8943], [-6.408, 26.4687, 7.8943], [-4.5025, 24.4326, 7.8943], [-3.6763, 6.1082, 7.8943], [-1.7707, 4.0721, 7.8943], [-3.4064, 10.1803, 7.8943], [-1.5008, 8.1442, 7.8943], [-3.1366, 14.2524, 7.8943], [-1.231, 12.2163, 7.8943], [-2.8667, 18.3245, 7.8943], [-0.9611, 16.2884, 7.8943], [-2.5969, 22.3966, 7.8943], [-0.6913, 20.3605, 7.8943], [0.1349, 2.0361, 7.8943], [-9.393, 12.2163, 7.8943], [0.4048, 6.1082, 7.8943], [-9.1232, 16.2884, 7.8943], [0.6746, 10.1803, 7.8943], [2.5802, 8.1442, 7.8943], [0.9445, 14.2524, 7.8943], [2.8501, 12.2163, 7.8943], [1.2143, 18.3245, 7.8943], [3.1199, 16.2884, 7.8943], [-5.4697, 10.1996, 12.1849], [-7.7622, 8.3251, 14.4018], [-5.1118, 14.3319, 12.1298], [-7.4986, 12.3517, 14.5929], [-4.9013, 18.3097, 12.1519], [-7.0579, 16.3154, 14.9244], [-4.6515, 22.3822, 12.1112], [-6.9122, 20.2616, 14.9653], [-9.5666, 10.205, 12.0998], [-6.1107, 24.2567, 14.4314], [-1.6459, 6.1099, 12.1567], [-3.7949, 4.0315, 14.8439], [-1.4036, 10.1856, 12.1889], [-3.6001, 8.0967, 14.8277], [-1.0602, 14.2649, 12.1546], [-3.1738, 12.29, 14.8969], [-0.8071, 18.3208, 12.1651], [-2.9443, 16.409, 14.8495], [-5.7412, 6.028, 12.1446], [-2.7651, 20.871, 14.3725], [-9.1951, 14.2349, 12.2027], [0.4509, -0.0556, 14.3761], [-9.0126, 18.3131, 12.1411], [0.2851, 4.0635, 14.8574], [2.6618, 10.1613, 12.1323], [0.483, 8.1524, 14.8587], [2.9624, 14.2684, 12.1598], [0.8712, 12.2143, 14.8317], [-1.8571, 2.0528, 12.1418], [1.2287, 16.2841, 14.7811], [-5.5949, 8.1475, 10.7149], [-7.4904, 10.1868, 10.7997], [-6.5216, 10.2772, 14.3703], [-5.3185, 12.212, 10.7513], [-7.1866, 14.2673, 10.7263], [-7.1533, 14.3563, 13.5604], [-5.1201, 12.4425, 13.6138], [-5.0282, 16.3129, 10.7327], [-6.9543, 18.3242, 10.7378], [-6.992, 18.2918, 13.5984], [-4.9987, 16.3479, 13.6229], [-4.7664, 20.3572, 10.7332], [-6.6818, 22.4032, 10.7279], [-6.8027, 22.2071, 13.5516], [-4.9113, 20.2596, 13.581], [-4.4918, 24.4389, 10.8008], [-6.4196, 26.468, 10.7154], [-6.5045, 26.3136, 13.5514], [-0.3846, 24.2661, 13.4785], [-1.7661, 4.0787, 10.737], [-3.6891, 6.1024, 10.7317], [-3.6579, 6.0355, 13.5752], [-1.7429, 4.0661, 13.5934], [-1.5104, 8.1428, 10.7462], [-3.4306, 10.1707, 10.7731], [-3.4427, 10.2115, 13.6557], [-1.544, 8.1536, 13.603], [-1.2446, 12.207, 10.7488], [-3.1164, 14.262, 10.7372], [-3.0369, 14.3503, 13.6193], [-1.1964, 12.2322, 13.6013], [-0.95, 16.2936, 10.746], [-2.8586, 18.3214, 10.7363], [-2.8378, 18.417, 13.6016], [-0.9037, 16.3238, 13.6148], [-0.7055, 20.3323, 10.7208], [-2.5945, 22.3997, 10.7932], [-4.0995, 22.9021, 14.4132], [-0.6744, 20.3584, 13.5659], [-9.3695, 12.2503, 10.7985], [0.1599, 2.0457, 10.7193], [0.2417, 2.078, 13.5297], [-9.1459, 10.7011, 14.3907], [-9.1198, 16.279, 10.7476], [0.3959, 6.1025, 10.74], [0.376, 6.1148, 13.6049], [-9.1032, 16.3279, 13.6178], [2.568, 8.138, 10.7386], [0.6452, 10.1751, 10.7421], [0.67, 10.1806, 13.5979], [2.5151, 8.0878, 13.6089], [2.8409, 12.2168, 10.7337], [0.9465, 14.2528, 10.7394], [0.9881, 14.2484, 13.5891], [2.8923, 12.1589, 13.5946], [3.1302, 16.3028, 10.7307], [1.2276, 18.3261, 10.7328], [1.2741, 18.3124, 13.5593], [3.2798, 16.352, 13.5783]]}}}}, "in a cell of 80 sites, which isn't used": {"effective formation energy, eV": {"r²SCAN": 0.38, "PBEsol": 0.49, "RPBE": 0.42}, "migration barrier, eV": {"along [-110]": {"r²SCAN": 1.07, "PBEsol": 1.14, "RPBE": 0.9}, "across [-110]": {"r²SCAN": 1.63, "PBEsol": 1.57, "RPBE": 1.41}}}, "for reference, copper's vacancy on (111), calculated alike": {"migration barrier, eV": {"r²SCAN": 0.74, "PBEsol": 0.75, "RPBE": 0.63}, "activation energy, with its formation, eV": {"r²SCAN": 1.61, "PBEsol": 1.68, "RPBE": 1.35}}, "doubts": ["Some of these results are doubtful; see the notes after them."], "notes_on_the_results": {"doubts": ["From r²SCAN with 80 sites to r²SCAN with the 150 that are used, its barrier across [-110] goes from 1.63 to 1.21 eV. That may come from the cell, or from a form or route that one search missed."]}, "run_times": ["r²SCAN relaxation of the crystal, and its stresses in each functional, in the DFT code (3 atoms): 110 s on 16 vCPUs (AMD EPYC).", "r²SCAN relaxation of the clean face in the DFT code (10 atoms): 11 s on 16 vCPUs (AMD EPYC).", "r²SCAN relaxation, 23 runs (79 to 150 atoms): 9 to 26 s each on one H100.", "r²SCAN single point, with a search for lower electronic states, in the DFT code, 12 runs (80 to 150 atoms): 34 to 45 s each on one H100.", "PBEsol single point, with a search for lower electronic states, in the DFT code, 12 runs (80 to 150 atoms): 16 to 24 s each on one H100.", "RPBE single point, with a search for lower electronic states, in the DFT code, 12 runs (80 to 150 atoms): 16 to 24 s each on one H100.", "r²SCAN vibrations in the DFT code, 2 runs (80 to 150 atoms): 59 to 75 s each on one H100.", "search for forms and paths on a learned potential, 2 runs (79 to 149 atoms): 5,688 to 7,845 s each on 16 vCPUs (AMD EPYC).", "r²SCAN single points on proposed structures in the DFT code, 10 runs (79 to 149 atoms): 15 to 38 s each on one H100.", "r²SCAN climbing-image elastic band in the DFT code, 6 runs (79 to 149 atoms): 986 to 4,447 s each on 16 vCPUs (AMD EPYC, AMD EPYC 9755, Intel Xeon).", "r²SCAN climbing-image elastic band in the DFT code, 21 runs (79 to 149 atoms): 36 to 173 s each on one H100.", "r²SCAN single point, with a search for lower electronic states, in the DFT code, 31 runs (79 atoms): 436 to 2,122 s each on 16 vCPUs (AMD EPYC, Intel Xeon).", "PBEsol single point, with a search for lower electronic states, in the DFT code, 31 runs (79 atoms): 108 to 1,032 s each on 16 vCPUs (AMD EPYC, Intel Xeon).", "RPBE single point, with a search for lower electronic states, in the DFT code, 31 runs (79 atoms): 106 to 602 s each on 16 vCPUs (AMD EPYC, Intel Xeon).", "r²SCAN vibrations, for some of the atoms, in the DFT code, 27 runs (79 to 149 atoms): 292 to 591 s each on one H100.", "r²SCAN single points on proposed structures in the DFT code, 2 runs (149 atoms): 1,455 to 1,479 s each on 16 vCPUs (AMD EPYC 9755, Intel Xeon).", "r²SCAN vibrations, for some of the atoms, in the DFT code, in which at least one calculation stopped for want of memory, 7 runs: 357 to 794 s each on 16 vCPUs (AMD EPYC 9755, Intel Xeon, Intel Xeon 6975P-C, Intel Xeon Platinum 8259CL).", "search for forms and paths on a learned potential (149 atoms): 2,094 s on 32 vCPUs (Intel Xeon)."]}